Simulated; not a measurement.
{"material": "amorphous La₄₉Hf₃₁Al₂₀ oxide", "nominal_atomic_percent": {"Al": 7.53, "Hf": 11.68, "La": 18.46, "O": 62.34}, "how_its_cells_were_made": "The learned potential PET-MAD-S 1.6 cooled 6 melts of about 100 atoms (starting temperature 4300 to 4500 K) at 95 to 98 K/ps, with its pressure corrected to DFT's, to 45% of their starting temperature, and then to 300 K in a few ps. VASP, in r²SCAN+rVV10 without spin, then relaxed each glass's atoms and volume at 0 K. Springs kept the hot anions from pairing. So fast a quench leaves more disorder than a real glass has, and the composition may really crystallise or unmix.", "cell": "Number 5 of 6. One cell's values scatter about the glass's.", "atoms_in_the_cell": {"Al": 8, "Hf": 11, "La": 18, "O": 61}, "structure": {"method": "A learned potential's quench, last relaxed in r²SCAN+rVV10 by our DFT code.", "cubic_cell_side_angstrom": 11.299, "positions_angstrom": {"Al": [[1.15, 4.34, 8.59], [3.53, 9.22, 6.29], [0.81, 9.53, 4.32], [9.2, 5.84, 4.7], [10.54, 6.66, 9.81], [3.61, 2.79, 5.46], [8.56, 2.67, 4.44], [9.23, 9.85, 3.9]], "Hf": [[0.07, 9.12, 1.15], [10.3, 3.78, 1.53], [0.98, 6.26, 3.08], [6.93, 5.59, 9.43], [6.88, 8.84, 9.97], [8.2, 10.82, 1.07], [2.81, 3.02, 1.94], [1.77, 5.69, 0.23], [3.22, 9.65, 2.8], [4.32, 6.05, 7.49], [9.27, 4.79, 7.42]], "La": [[5.3, 11.23, 8.02], [4.06, 3.12, 9.89], [4.33, 5.61, 4.04], [0.23, 3.36, 4.81], [1.85, 0.91, 7.57], [10.14, 9.71, 9.47], [8.34, 7.02, 1.71], [6.75, 3.51, 1.78], [6.41, 3.06, 6.86], [6.24, 0.03, 4.56], [4.81, 7.32, 0.98], [0.88, 6.78, 6.58], [4.68, 0.28, 0.5], [0.91, 1.19, 10.98], [2.8, 8.94, 9.69], [9.31, 0.1, 6.65], [8.13, 2.05, 10.02], [7.17, 7.8, 6.33]], "O": [[11.29, 7.78, 8.64], [8.66, 2.96, 7.96], [7.09, 1.16, 0.83], [0.99, 9.89, 10.77], [4.48, 1.5, 6.3], [1.82, 5.4, 4.7], [1.57, 2.71, 8.99], [3.29, 0.75, 9.79], [3.03, 7.73, 7.12], [3.58, 9.46, 0.85], [1.16, 10.02, 2.65], [5.94, 1.9, 9.02], [5.87, 5.66, 2.18], [4.35, 4.26, 6.14], [9.69, 6.51, 6.26], [2.5, 1.14, 1.33], [11.03, 0.24, 8.39], [8.84, 4.2, 5.35], [1.37, 7.58, 1.43], [3.23, 6.77, 10.65], [0.05, 5.51, 1.29], [6.92, 3.98, 10.62], [5.18, 6.74, 5.83], [2.21, 3.75, 0.07], [5.75, 7.26, 8.6], [0.01, 4.5, 7.24], [8.64, 4.87, 1.22], [6.95, 7.0, 10.9], [4.0, 7.89, 3.13], [9.8, 1.75, 5.28], [7.15, 0.69, 6.73], [10.27, 2.56, 11.28], [5.22, 4.69, 8.71], [7.33, 5.37, 7.38], [9.78, 8.89, 2.5], [10.66, 10.27, 4.9], [2.5, 5.28, 8.02], [0.49, 5.4, 9.9], [1.95, 2.36, 5.82], [10.14, 10.78, 0.49], [0.64, 7.79, 4.34], [5.22, 9.66, 6.07], [2.73, 5.36, 2.07], [8.1, 9.7, 5.24], [3.06, 10.24, 7.67], [9.12, 2.85, 2.83], [4.61, 2.77, 0.9], [8.08, 8.85, 8.36], [2.46, 9.74, 4.95], [4.64, 10.99, 2.88], [8.25, 11.08, 3.06], [0.79, 3.14, 2.53], [5.13, 9.71, 9.91], [9.11, 5.76, 9.25], [3.76, 3.12, 3.73], [10.18, 7.81, 11.15], [10.52, 5.39, 3.66], [7.97, 6.83, 4.04], [6.85, 2.42, 4.42], [7.02, 9.2, 0.86], [7.94, 10.71, 10.18]]}}, "density": {"method": "The volume that VASP's r²SCAN+rVV10 gave after the learned potential's quench.", "known_error": "It was 4% from the measured density (root mean square) in 45 oxide glasses and dense films.", "g_per_cm3": 6.51}, "thermal_conductivity": {"method": "Calculated by the harmonic theory of Allen and Feldman, in r²SCAN+rVV10 without spin, by our plane-wave PAW DFT code. That relaxed the cell's atoms again at its volume, to 0.003 eV/Å, and found its force constants by perturbation theory, at 500 eV and Γ. They were interpolated to 4×4×4 wavevectors, with the long-ranged forces of the Born charges. A mode's diffusivity sums its couplings to the others by the heat flux, and we gave that sum's delta function a Gaussian's standard deviation of 1 meV, which is four spacings of the lower half of the modes. The modes have Bose–Einstein statistics, and the structure is frozen at every temperature. Anharmonicity, the long free paths of sound waves, any electrons' heat and a film's interfaces are left out.", "known_error": "It usually reads low, and it failed its check on films. For about 55 bulk oxide glasses at room temperature, it gave a median 0.8 of the measured value, and 0.65 to 1.1 for eight in ten. About a quarter of those were measured as diffusivities, which we multiplied by our own heat capacities. For 19 oxide and nitride films the median was 0.8 too, but that range was 0.5 to 1.6, and it predicted the changes between one laboratory's films no better than assuming none. In–Zn and In–Ga–Zn oxides read 0.45 to 0.75, and no oxide of Hf or Zr could be checked. Other temperatures are nearly unchecked, and the cold values can be much lower still, as Si₃N₄'s was at 100 K.", "at_300_k_w_per_m_k": 0.73, "along_x_y_and_z_at_300_k_w_per_m_k": [0.772, 0.692, 0.726], "by_temperature_w_per_m_k": {"100 K": 0.386, "150 K": 0.52, "200 K": 0.616, "250 K": 0.683, "300 K": 0.73, "400 K": 0.788, "500 K": 0.819, "600 K": 0.838}}, "dielectric_response": {"method": "Perturbation theory in r²SCAN+rVV10 by our DFT code, on a shifted 2×2×2 mesh, with the ions' part from the harmonic modes at Γ. One soft mode can dominate that part in a cell.", "known_error": "These weren't themselves checked against measurements. In 356 oxide cells both constants were a median 2% above those of a method in VASP, whose static constant erred by about 25% against measured oxides. That one was 1.6 to 1.8 times too high for five of nine films with much La or Zr, and only 0.4 to 0.6 of the four highest measured constants, those of Nb₂O₅, SrTa₂O₆, LaLuO₃ and a bismuth borate.", "electronic_dielectric_constant": 3.89, "static_dielectric_constant": 18.7, "mean_born_charges_e": {"Al": 2.75, "Hf": 4.54, "La": 4.1, "O": -2.39}}, "run_times": ["r²SCAN+rVV10 relaxation, perturbation theory with a field and Allen–Feldman sums in our DFT code (98 atoms): 694 s on 16 vCPUs (AMD EPYC)."]}